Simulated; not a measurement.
{"formula": "Fe6CoSi", "space_group": "P4/mmm", "property": "electric field gradients and quadrupole couplings", "method": {"name": "r²SCAN", "program": "dft", "known_error": "In our tests on 74 crystals, none a known magnet or with a U, 83 quadrupole couplings lay typically 10% from the measured ones, but small ones can be far off, and in four salts with nearly degenerate d orbitals Fe's Mössbauer splittings were mostly 1.6 to 3 times too large."}, "notes": ["The gradients are for atoms at rest. Vzz is the tensor's principal value of largest size. A coupling is the size of eQVzz/h, for the isotope's tabulated quadrupole moment Q (Stone, IAEA, INDC(NDS)-0833, 2021). A site's number counts its element's sites in the structure's order.", "The gradients are those of the magnetic state, whose order, uneven filling of the orbitals or slight distortion can give a site a gradient or an asymmetry that the structure's symmetry forbids. Where it makes a site's atoms differ, the largest is given. An NQR line leaves out the hyperfine field of that order, which would split it.", "The remaining notes are on the crystal's structure and ground state.", "r²SCAN puts the magnetic metals Cr, Fe and Co too low in energy beside many of their compounds, so one that has been made can seem unstable, most of all where that element is among its competing phases.", "r²SCAN can give a metal moments that are too large, or that the real one lacks, and can choose the wrong order."], "caution": "Some of these results are doubtful; see the notes after them.", "values": {"sites": {"Fe1": {"Vzz_1e21_V_per_m2": -2.8, "asymmetry": 0.0}, "Fe2": {"Vzz_1e21_V_per_m2": 2.59, "asymmetry": 0.0}, "Fe3": {"Vzz_1e21_V_per_m2": -0.51, "asymmetry": 0.38}, "Co": {"Vzz_1e21_V_per_m2": -0.46, "asymmetry": 0.0, "Vzz_axis": "along c", "isotope": "59Co", "quadrupole_coupling_size_MHz": 4.64, "highest_NQR_line_MHz": 0.994}, "Si": {"Vzz_1e21_V_per_m2": 0.13, "asymmetry": 0.0}}}, "structure": {"cell": {"a": 3.972, "c": 5.785}, "sites": [["Fe", "1a", 0, 0, 0], ["Fe", "1d", 0.5, 0.5, 0.5], ["Fe", "4i", 0, 0.5, 0.2549], ["Co", "1b", 0, 0, 0.5], ["Si", "1c", 0.5, 0.5, 0]], "relaxed_in": "r²SCAN", "starting_structure": "a calculated one from the Open Quantum Materials Database"}, "ground_state": {"method": "r²SCAN", "program": "dft", "energy_above_hull_meV_per_atom": 29, "magnetic_order": "ferromagnetic"}, "notes_on_the_results": {"notes": ["At Co, a coarser mesh of k-points changes the gradient by 9%.", "By Löwdin's projections, Co's d orbitals hold 7.73 electrons, and dxy + dx²−y² − (dxz + dyz)/2 − dz² is −0.03, with z along the axis of Vzz. These counts move charge from anions to cations, so they compare only between sites with like neighbours, and to about 0.03 electron. A positive imbalance makes Vzz more positive, but uneven p orbitals, which aren't counted, often outweigh it.", "At Fe1, Fe2, Fe3 and Si, a coarser mesh of k-points may change the gradient by up to a quarter, or by 0.04 × 10²¹ V/m² where it is small."]}, "run_times": {"this_property": ["r²SCAN single point with electric field gradients, 2 runs (8 atoms, spin-polarised): 41 s (2,016 k-points) and 61 s (4,356 k-points) on 16 vCPUs (AMD EPYC).", "r²SCAN single point (8 atoms, 972 k-points, spin-polarised): 64 s on 4 vCPUs (AMD EPYC).", "Together these used 31 vCPU-minutes."]}}